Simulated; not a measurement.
{"formula": "Nb2Ni3S8", "space_group": "Pbam", "property": "effective masses", "method": {"name": "r²SCAN without spin–orbit coupling or phonons, as the bare bands' conductivity masses, averaged over each edge's carriers at 300 K", "program": "The DFT code and BoltzTraP2 26.3.1", "known_error": "We have no test on the edges of a gap that may lie between d levels, whose masses depend strongly on the functional."}, "notes": ["A carrier's mass is the harmonic mean over directions.", "The distance to the next band is the least at one k-point, among the states within 0.1 eV of the edge.", "Spin–orbit coupling splits a degenerate valence top, and can make the holes' density-of-states mass lighter.", "Coordinates of k are in the reciprocal axes of the conventional cell."], "caution": "Some of these results are doubtful; see the notes after them.", "structure": {"cell": {"a": 10.369, "b": 14.232, "c": 3.332}, "sites": [["Ni", "2a", 0, 0, 0], ["Ni", "4g", 0.1482, 0.267, 0], ["Nb", "4h", 0.1878, 0.8742, 0.5], ["S", "4g", 0.0138, 0.8451, 0], ["S", "4g", 0.2119, 0.0004, 0], ["S", "4h", 0.0791, 0.3594, 0.5], ["S", "4h", 0.2326, 0.7079, 0.5]], "relaxed_in": "r²SCAN", "starting_structure": "a calculated one from the Open Quantum Materials Database"}, "values": {"electron_mass_mₑ": 0.78, "electron_masses_by_direction_mₑ": {"along c": 0.28, "along b": 5.8, "along a": 9.0}, "electron_density_of_states_mass_mₑ": 2.0, "effective_density_of_conduction_states_at_300_K_per_cm3": 7.1e+19, "conduction_bottom_at": "zone-boundary point k = (0, 0, 0.5)", "distance_to_the_next_conduction_band_eV": 0.0, "hole_mass_mₑ": 2.7, "hole_masses_by_direction_mₑ": {"along c": 2.6, "along a": 2.7, "along b": 2.8}, "hole_density_of_states_mass_mₑ": 4.9, "effective_density_of_valence_states_at_300_K_per_cm3": 2.8e+20, "valence_top_at": "zone-boundary point k = (0, 0.5, 0)", "distance_to_the_next_valence_band_eV": 0.0}, "ground_state": {"method": "r²SCAN", "program": "dft", "energy_above_hull_meV_per_atom": 0, "magnetic_order": "none"}, "notes_on_the_results": {"notes": ["Two bands meet at the valence top.", "HSE06 puts the valence top at zone-boundary point k = (0.5, 0, 0), so the holes' masses may differ from these.", "The gap of these bands, 0.49 eV, is well under HSE06's with spin–orbit coupling, 0.83, but HSE06 can overstate the gaps of such compounds, so either may be the nearer.", "The remaining notes are on the crystal's structure and ground state.", "In r²SCAN, a gap as narrow as this crystal's is often half the real one, or less."]}, "run_times": {"this_property": ["r²SCAN single point with band energies, 6 runs (26 atoms, 60 k-points): from 23 s (bands at 30 k-points) to 64 s (bands at 245 k-points) on 16 vCPUs (AMD EPYC), summing to 4.5 min.", "BoltzTraP2, band interpolation and Boltzmann transport (26 atoms, 9 bands, 672 irreducible k-points): 14 s on 4 vCPUs (AMD EPYC).", "Together these used 72 vCPU-minutes."]}}